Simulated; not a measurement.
{"formula": "LaIn3Se6", "space_group": "P2_1/m", "property": "band gap", "method": {"name": "HSE06, without phonons or spin–orbit coupling, but for the values that name the coupling", "program": "dft", "known_error": "In our tests on 150 semiconductors to which it gave 1 to 4 eV, HSE06 missed the measured gap by 0.3 eV on average, and was up to about 1 eV too narrow in ionic ones."}, "notes": ["HSE06's band edges were sought on its k-mesh, at points where the ground state's bands lie at or near their edges, and where its own levels pointed to a narrower gap. So a place that symmetry doesn't fix is usually taken from those bands, and is only rough.", "Coordinates of k are in the reciprocal axes of the conventional cell."], "structure": {"cell": {"a": 11.528, "b": 4.077, "c": 11.838, "beta": 113.28}, "sites": [["La", "2e", 0.2107, 0.25, 0.0582], ["In", "2e", 0.3319, 0.25, 0.4503], ["In", "2e", 0.6019, 0.25, 0.1712], ["In", "2e", 0.9771, 0.25, 0.704], ["Se", "2e", 0.1024, 0.25, 0.4552], ["Se", "2e", 0.2362, 0.25, 0.7928], ["Se", "2e", 0.5569, 0.25, 0.3909], ["Se", "2e", 0.5812, 0.25, 0.926], ["Se", "2e", 0.754, 0.25, 0.7324], ["Se", "2e", 0.9656, 0.25, 0.1065]], "relaxed_in": "r²SCAN+rVV10", "starting_structure": "a calculated one from the Alexandria database"}, "values": {"band_gap_eV": 1.0, "gap_type": "indirect", "valence_top_at": "near k = (0.45, 0.17, 0.01)", "conduction_bottom_at": "Γ", "least_direct_gap_eV": 1.1, "least_direct_gap_at": "Γ", "band_gap_with_spin_orbit_eV": 0.99}, "ground_state": {"method": "r²SCAN+rVV10", "program": "dft", "energy_above_hull_meV_per_atom": 24, "band_gap_eV": 0.71, "magnetic_order": "none"}, "notes_on_the_results": {"notes": ["The gap with spin–orbit coupling is HSE06's, less the 0.01 eV that the coupling takes from the gap in r²SCAN on this structure."]}, "run_times": {"this_property": ["HSE06 single point with band energies (20 atoms, 48 k-points, bands at 4 k-points): 57 s on 32 vCPUs (AMD EPYC).", "r²SCAN single point (20 atoms, 24 k-points): 24 s on 4 vCPUs (AMD EPYC).", "r²SCAN single point (20 atoms, 84 k-points): 14 s on 16 vCPUs (AMD EPYC).", "r²SCAN single point with band energies, 3 runs (20 atoms, 48 k-points): from 8 s (bands at 15 k-points) to 31 s (bands at 99 k-points) on 16 vCPUs (AMD EPYC), summing to 52 s.", "r²SCAN+SOC single point with band energies (20 atoms, 40 k-points, with a search for the band edges over many further k-points): 50 s on 16 vCPUs (AMD EPYC).", "Together these used 63 vCPU-minutes.", "Of these, the runs added for a study of the band edges with spin–orbit coupling (methods run: r²SCAN, r²SCAN+SOC) used 33 vCPU-minutes.", "A calculation may also rest on runs that weren't added for it."]}}